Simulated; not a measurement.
{"formula": "CuGaS2", "space_group": "I-42d", "property": "the elastic constants, and the bulk, shear and Young's moduli, in a hybrid", "method": {"name": "small strains in a hybrid, starting from the crystal as relaxed in r²SCAN0", "program": "dft", "run_in": "r²SCAN0", "as_run": ["The DFT code strained the relaxed crystal in r²SCAN0. Its stresses are corrected for a coarse k-mesh by runs of r²SCAN."], "in_general": "The crystal is strained slightly along each independent direction, in the hybrid that relaxed it and its own magnetic order. Each cell's atoms are relaxed on a coarse k-mesh, and r²SCAN's change of stress on a fine one corrects for that, except in a magnetic or correlated insulator, or where a strain nearly closes r²SCAN's gap. The moduli are Hill's means at 0 K. The DFT code relaxes the crystal and each strained cell's atoms, and gives the stresses. Our own scripts combine them and fit the constants."}, "notes": ["The DFT code strained the relaxed crystal in r²SCAN0. Its stresses are corrected for a coarse k-mesh by runs of r²SCAN."], "structure": {"cell": {"a": 5.336, "c": 10.474}, "sites": [["Cu", "4a", 0, 0, 0], ["Ga", "4b", 0, 0, 0.5], ["S", "8d", 0.2563, 0.25, 0.125]], "relaxed_in": "r²SCAN0", "starting_structure": "a measured one from the Crystallography Open Database"}, "values": {"bulk_modulus_in_GPa": 85, "shear_modulus_in_GPa": 39, "Young's_modulus_in_GPa": 102}, "notes_on_the_results": {"notes": ["Elastic constants in GPa (atoms relaxed under strains of about 1%, x along a and y in the plane of a and b): C₁₁ = 116, C₁₂ = 66.6, C₁₃ = 70.0, C₃₃ = 120, C₄₄ = 54.4, C₆₆ = 54.1.", "A polycrystal, by Hill's mean: bulk modulus 84.9 GPa, shear modulus 39.2 GPa, Young's modulus 102 GPa, Poisson's ratio 0.30.", "Held at the hybrid's lattice and not its own, and with its atoms relaxed, r²SCAN gives a bulk modulus of 84.6 GPa and a shear modulus of 39.3 GPa."]}, "run_times": {"this_calculation": ["r²SCAN relaxation in a fixed cell for the elastic constants, 3 runs (8 atoms, 147 k-points): from 16 s (3 steps) to 34 s (5 steps) on 4 vCPUs (AMD EPYC), summing to 83 s.", "r²SCAN relaxation in a fixed cell for the elastic constants, 2 runs (8 atoms, 147 k-points, 5 steps): 15 to 16 s each on 16 vCPUs (AMD EPYC).", "r²SCAN0 relaxation in a fixed cell for the elastic constants, 4 runs (8 atoms, 32 k-points, 3 steps): 45 s to 1.8 min each on 16 vCPUs (AMD EPYC), summing to 4.8 min.", "r²SCAN single point for the elastic constants, 8 runs (8 atoms): from 3 s (32 k-points) to 12 s (147 k-points) on 4 vCPUs (AMD EPYC), summing to 52 s.", "Together these used 94 vCPU-minutes."]}}